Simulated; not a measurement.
{"formula": "Pb3(B3O7)(NO3)", "space_group": "Pnma", "property": "an insulator's quasiparticle gap, as photoemission measures it", "method": {"name": "G₀W₀, starting from the crystal as relaxed in r²SCAN", "program": "dft", "settings": {"start": "PBE"}, "as_run": ["G₀W₀ from PBE, by the DFT code, on the structure that r²SCAN relaxed in the DFT code, with the screening's full dependence on frequency and without spin–orbit coupling or phonons."], "by_quantity": ["band gap, least direct gap: G₀W₀ from PBE"], "in_general": "One step of many-body perturbation theory corrects a starting functional's band edges for screened exchange and correlation. Excitons, phonons and spin–orbit coupling, which usually lower absorption edges, are left out. Started from r²SCAN it averaged 0.1 eV above 24 simple solids' measured gaps, and started from HSE06 0.3, scattering by 0.2. From r²SCAN, shallow filled d levels left gaps too narrow, by 1.4 eV in CuCl and 0.5 in ZnO, probably partly because our basis is incomplete. The DFT code calculates the quasiparticle levels. Our own scripts extrapolate them in plane waves and k-points, interpolate the corrections onto the crystal's denser bands, and for heavy atoms may estimate spin–orbit coupling from its effect in r²SCAN.", "caveats": ["One step of GW depends on its start. From PBE it usually leaves gaps too narrow, most with shallow filled d levels, or where it more than doubles PBE's gap."]}, "notes": ["G₀W₀ from PBE, by the DFT code, on the structure that r²SCAN relaxed in the DFT code, with the screening's full dependence on frequency and without spin–orbit coupling or phonons."], "structure": {"cell": {"a": 10.392, "b": 7.987, "c": 11.162}, "sites": [["Pb", "4c", 0.2248, 0.25, 0.0387], ["Pb", "8d", 0.0802, 0.5206, 0.768], ["B", "4c", 0.1581, 0.25, 0.3046], ["B", "8d", 0.1243, 0.0982, 0.4969], ["N", "4c", 0.3863, 0.25, 0.5866], ["O", "4c", 0.0512, 0.25, 0.218], ["O", "4c", 0.1055, 0.25, 0.5559], ["O", "4c", 0.2801, 0.25, 0.2377], ["O", "4c", 0.3712, 0.25, 0.6977], ["O", "8d", 0.1038, 0.6137, 0.0308], ["O", "8d", 0.1216, 0.5448, 0.5628], ["O", "8d", 0.1519, 0.0958, 0.3772]], "relaxed_in": "r²SCAN", "starting_structure": "a measured one from the Crystallography Open Database"}, "values": {"band_gap_by_G₀W₀_from_PBE_in_eV": 5.57, "least_direct_gap_by_G₀W₀_from_PBE_in_eV": 5.57, "excess_of_the_least_direct_gap_over_the_band_gap_by_G₀W₀_from_PBE_in_eV": 0}, "notes_on_the_results": {"notes": ["Band gap by G₀W₀: 5.57 eV, direct, at Γ. Other k-points, in another valley or along a flat band, lie so near an edge in energy that whether the gap is direct is too close to tell. Taken at face value, the valence band is 0.03 eV lower at the zone-boundary point k = (0.5, 0, 0) than at Γ, and the conduction band is 0.03 eV higher at the zone-boundary point k = (0, 0, 0.5) than at Γ. In r²SCAN the conduction-band bottom is at the zone-boundary point k = (0.5, 0, 0.5), where G₀W₀'s band is too near its own bottom to tell which is lower. Here k is in the reciprocal axes of the conventional cell.", "In PBE, G₀W₀'s two edge states lie 3.15 eV apart. With bare exact exchange in place of PBE's exchange and correlation they would lie 12.8 eV apart, so screening takes back 7.3 eV. The quasiparticles' weights Z are 0.76 at the top and 0.80 at the bottom.", "Convergence: 8 k-points, with the screening and the empty bands cut off at 100 eV, give an unconverged 5.30 eV. Extrapolating the mesh, from 4 and 8 points, changes that by −0.01 eV. Extrapolating the basis, by runs with harder PAW files and cutoffs of up to 260 eV on a coarser mesh, and by a remainder that is fitted to higher cutoffs in small cells, changes it by +0.27 eV. The numerical error is about ±0.08 eV, mostly from the basis.", "Spin–orbit coupling narrows r²SCAN's gap by 0.12 eV."], "on_the_method": {"caveats": ["The numerical error is about ±0.08 eV, mostly from the basis."], "uncertainty_of_the_calculation": {"band gap": "0.08 eV"}}}, "run_times": {"this_calculation": ["G₀W₀@PBE quasiparticle energies with their ground state, 4 runs (68 atoms): from 9.2 min (1 k-point, 4,739 bands, 165 eV screening cutoff) to 48 min (1 k-point, 9,099 bands, 260 eV screening cutoff) on 60 vCPUs (AMD EPYC), summing to 98 min.", "G₀W₀@PBE quasiparticle energies with their ground state, 2 runs (68 atoms, 1 k-point): 4.1 min (2,543 bands, 105 eV screening cutoff) and 4.6 min (2,336 bands, 100 eV screening cutoff) on 16 vCPUs.", "r²SCAN single point with band energies (68 atoms, 12 k-points, bands at 1 k-point): 16 s on 16 vCPUs (Intel Xeon).", "r²SCAN+SOC single point with band energies (68 atoms, 12 k-points, with a search for the band edges over many further k-points): 75 s on 16 vCPUs (AMD EPYC).", "Together these used 100 vCPU-hours."]}}